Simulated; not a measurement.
{"formula": "Ag2MnGeS4", "space_group": "I-42m", "property": "relaxed structure and formation energy", "method": {"name": "r²SCAN", "program": "dft", "known_error": "On compounds other than oxides and halides in our tests, it missed measured formation enthalpies by 0.06 eV per atom and volumes by 1.6% on average. Its competing phases and elements may have used any of our builds. Put on one zero, their energies agreed within 0.13 meV per atom in nine of ten, but about one magnetic run in fifty ended in another state."}, "notes": ["A learned potential took the relaxation's first steps, and DFT finished it. No distortion of lower symmetry was looked for, except any that an order of spins or orbitals brings, so the crystal may be unstable against one.", "The hull is built from a list of measured and predicted phases of these elements, in the same method. Most of those were relaxed by a learned potential and then loosely by DFT, which in a few left the potential's cell as it was.", "In our tests the cohesive energies of 22 transition metals missed by 0.4 eV per atom on average, and a compound carries its elements' errors in proportion.", "Its gap is called direct or indirect in the zone of the magnetic cell, which is twice as large as the crystal's primitive cell and folds its bands.", "r²SCAN can choose the wrong magnetic order, or give one to a crystal that really has none."], "caution": "Some of these results are doubtful; see the notes after them.", "values": {"formation_energy_eV_per_atom": -0.499, "energy_above_hull_meV_per_atom": 22, "cohesive_energy_eV_per_atom": 3.58, "band_gap_eV": 1.19, "gap_is_direct": true, "least_direct_gap_eV": 1.19, "density_g_per_cm3": 4.43, "volume_Å3_per_atom": 22.09, "magnetic_order": "antiferromagnetic", "kind_of_order_is_decided_in_this_method": true, "net_moment_μB_per_formula_unit": 0.0, "dimensions_of_bonding": 3, "is_polar": false, "nearest_neighbours_Å": {"Ge–S": 2.24, "Mn–S": 2.43, "Ag–S": 2.54}, "neighbours": {"Ag": "4 S at 2.54 Å [AgS₄ tetrahedron, angles 100 to 115°]", "Mn": "4 S at 2.43 Å [MnS₄ tetrahedron, angles 107 to 115°]", "Ge": "4 S at 2.24 Å [GeS₄ tetrahedron]", "S": "1 Ge at 2.24 Å, 1 Mn at 2.43 Å and 2 Ag at 2.54 Å"}, "shortest_distances_of_other_pairs_Å": {"Ag–Ag": 3.87, "Mn–Ge": 3.87}, "lowest_mixture_of_other_formulas": [{"formula": "Ag4MnGe2S7", "space_group": "Cc", "share_of_atoms": 0.875, "formation_energy_eV_per_atom": -0.425, "structure_is_by_analogy": true}, {"formula": "MnS", "space_group": "F-43m", "share_of_atoms": 0.125, "formation_energy_eV_per_atom": -1.12, "structure_is_from": "the Materials Project"}], "energy_above_that_mixture_meV_per_atom": 13}, "structure": {"cell": {"a": 5.475, "c": 11.79}, "sites": [["Ag", "4d", 0, 0.5, 0.25], ["Mn", "2a", 0, 0, 0], ["Ge", "2b", 0, 0, 0.5], ["S", "8i", 0.2346, 0.2346, 0.3892]], "relaxed_in": "r²SCAN", "before_relaxation": {"source": "a calculated one from the Alexandria database", "space_group": "I-42m", "cell": {"a": 5.505, "c": 11.83}, "sites": [["Ag", "4d", 0, 0.5, 0.25], ["Mn", "2a", 0, 0, 0], ["Ge", "2b", 0, 0, 0.5], ["S", "8i", 0.2376, 0.2376, 0.3894]]}}, "notes_on_the_results": {"notes": ["Through its 4 S, Ag shares corners with 4 Ag (Ag–S–Ag 99°), 4 Mn and 4 Ge. Through its 4 S, Mn shares corners with 8 Ag and 4 Ge. Through its 4 S, Ge shares corners with 8 Ag and 4 Mn.", "The formation energy is relative to fcc Ag, antiferromagnetic δ-Mn (lower in r²SCAN than its usual form), diamond Ge and orthorhombic S₈.", "The crystal lies 22 meV per atom above another structure of this formula, one built by analogy with a form of Li₂MnGeS₄, in space group Pna2_1. That structure has a formation energy of −0.521 eV per atom and 22.2 Å³ per atom, and is listed with 32 atoms in its primitive cell. On its own mesh of k-points, that structure's gap is 1.5 eV in r²SCAN (a full calculation may find another magnetic order, and a gap that differs by about 1 eV).", "The MnS in the mixture lies 45 meV per atom below its usual form, which is in space group Fm-3m (COD 9008675).", "Without a U, the gap in r²SCAN of a compound with moments on an open d shell can be several times too narrow."]}, "run_times": {"relaxation_and_ground_state": ["The learned potential PET-OMat, first guess at the structure, which DFT may not use (8 atoms): 8 s on 4 vCPUs (Intel Xeon).", "r²SCAN single point, 7 runs (spin-polarised): from 9 s (8 atoms, 75 k-points) to 30 s (16 atoms, 64 k-points, light settings) on 4 vCPUs (AMD EPYC), summing to 2.2 min.", "r²SCAN single point, 2 runs (16 atoms, spin-polarised): 14 s (64 k-points, light settings) and 17 s (128 k-points) on 16 vCPUs (AMD EPYC).", "r²SCAN relaxation (8 atoms, 147 k-points, spin-polarised, 5 steps): 11 s on 16 vCPUs (AMD EPYC).", "r²SCAN single point with band energies, 2 runs (16 atoms, 128 k-points, spin-polarised): 20 s (bands at 11 k-points) and 36 s (bands at 65 k-points) on 16 vCPUs (AMD EPYC).", "Together these used 35 vCPU-minutes."]}}